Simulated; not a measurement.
{"property": "core-level binding energies and their shifts (XPS)", "surface": "bare W(110)", "species": "H2Se (hydrogen selenide), after a reaction on the surface. It is split into Se (bonded to the surface's W) and 2 × H (bonded to the surface's W). Within the adsorbate 2 Se–H bonds opened.", "structure_from": "r²SCAN+rVV10 in our DFT code relaxed it, after a search with a learned potential. That search was for the whole adsorbate and met this product on the way, so other products may lie lower, and the barrier to it wasn't calculated. In that functional it lies at -5.45 eV from the clean slab and the free adsorbate.", "series": ["Core levels of the products of the adsorption of the hydrides of Ge, As, Se and Br on bare W(110), changing the element", "Core levels of the products of the adsorption of the hydrides of group 16 on bare W(110), changing the element", "Core levels of the products of the adsorption of H2Se on the close-packed faces of bare metals, changing the metal", "Core levels of the products of the adsorption of H2Se on the metals, nitrides and oxides that meet in selective deposition, changing the surface"], "slab": "The slab was cut from the bulk crystal, with 4 atomic layers. The lowest 2 are held at the bulk's places. Here its cell has 64 W, Se and 2 H in all, on 1.13 nm², which makes 0.88 of the added species per nm².", "definition": "A binding energy is the energy that takes one electron out of that atom's core shell, with the other electrons relaxed and the nuclei held, as in the main line of an X-ray photoelectron spectrum (XPS). It counts from the Fermi level. For a shift from a gas, the clean face's work function is added. A shift is this line less the other, so that a positive one is a higher binding energy. Its initial-state part is the change in the depth of the shell's Kohn–Sham level without a hole, and its final-state part is the rest, which is negative where the hole is better screened. Satellites, multiplets and vibrations are left out.", "method": "Plane-wave PAW DFT in VASP 6.6.1, in r²SCAN, RPBE and PBEsol, all on that one structure, with a cutoff of 450 eV, real-space projectors, Gaussian smearing of 0.15 eV, a Γ-centred 3×3 mesh, and the Coulomb kernel cut off across the vacuum. The PAW files are W_sv_GW, Se_GW and H. Each energy is the difference of two self-consistent total energies, with and without the hole (ΔSCF). The hole is spherical and has no spin, and the rest of the core is frozen. The runs have no spin. The electron goes to the Fermi level. Our own classical correction, for a charge and its mirror image with the calculated dipole, takes out the repulsion of the hole's periodic images. Charges are Bader's, from critic2, and count the hole's own. They're only a rough guide to a shift, since a hole makes its atom's basin swell, and the border between two atoms of one element moves easily. So a species' gain of Bader electrons overstates what the hole draws from the slab, most of all where its atom is bonded to the surface. A bond here is a distance within about 0.4 Å of the sum of two covalent radii.", "scale": "The calculation gives only differences, so each functional is made to match one measured line of each element, which no shift depends on: Se 3d5/2 at 53.1 eV from the Fermi level in 2H-NbSe₂ (as given by Merentsov et al., 2023); W 4f7/2 at 31.4 eV from the Fermi level in tungsten (as given by the X-Ray Data Booklet).", "known_errors": "Our lab check was on faces of metals, clean and with atoms or small molecules. r²SCAN missed 19 measured shifts of the substrate's own top atoms by 0.07 eV on average, or 20% of their mean size (RPBE by 0.06 eV and PBEsol by 0.06 eV), and by 0.1 at most, and had the right sign in 15 of the 15 of 0.2 eV or more. It missed 34 binding energies by 0.20 eV on average, or 0.05% (RPBE by 0.26 eV and PBEsol by 0.27 eV), and by 0.7 at most. In a change of those from one species or surface to another it missed by 0.29 eV, or 23% of the changes' mean size. That met our own marks. It had no case like this one, with such a species on this sort of substrate, so these values' errors may be larger. The scale of Se is set in a metallic crystal, and carries over to other materials less well. On such scales r²SCAN's binding energies of gases were off from measurements by -0.1 to +0.1 eV for Sn, -1.2 to -0.3 eV for Ti, -1.1 to -0.3 eV for Cr, +0.3 to +0.4 eV for Fe and +0.2 to +0.9 eV for Co (at most 0.3%), and no other element was tested. A distance between such a line and another element's has that error too, and shifts between like compounds should be surer. On the molecules by which we chose the PAW files, r²SCAN's shifts differed on average from those of all-electron PySCF, whose whole core relaxes, by 0.03 eV for Se (2%; 2 molecules; 0.03 eV in the final-state part alone) and 0.07 eV for W (1%; 4 molecules; 0.03 eV in the final-state part alone). In tests on Al, Cu or Ru, a line moved by 0.02 eV on average and 0.07 at most with the holes twice as far apart, at the same coverage (6 holes, in PBEsol); by 0.01 eV on average and 0.02 at most with a finer k-mesh (6 holes, in PBEsol); by 0.04 eV on average and 0.14 at most with a cutoff of 600 eV and exact projectors (6 holes, in r²SCAN). At the top of a tall species the holes' distance moved one by 0.11 eV. No thicker slab of a metal was tested. No shift of a surface species from a free molecule was checked against measurements, and such a one also has the error of the face's vacuum level. The lines are for this coverage, and include the field of the species in the other cells. In three PBEsol tests outside metals, a quarter of the coverage moved a line by 0.14 to 0.37 eV, or 14 to 27% of the species' change to the vacuum level. A line also depends on its structure: bonds 0.02 Å shorter moved one molecule's Hf 4f by 0.22 eV.", "substrate": {"about": "Its own lines are of a hole in a supercell of 64 atoms of the bulk crystal, at the slab's calculated lattice. The scales' crystals have lattices of their own, so even a pure metal's line can differ a little from the one that sets its scale.", "binding_energy_eV": {"W 4f7/2": {"r²SCAN": 31.39, "RPBE": 31.39, "PBEsol": 31.39}}, "clean_face's_work_function_eV": {"r²SCAN": 4.92, "RPBE": 4.68, "PBEsol": 4.92}, "work_function_with_the_species_in_r²SCAN_eV": 4.81}, "lines": [{"line": "Se 3d5/2", "atom": "Se1", "which_is": "Se, bonded to 4 W of the surface", "atoms_like_it_with_itself": 1, "bond_lengths_ang": {"surface W": [2.53, 2.53, 2.85, 2.91]}, "height_over_the_clean_face's_outermost_heavy_atom_ang": 1.9, "binding_energy_eV": {"r²SCAN": 54.36, "RPBE": 54.3, "PBEsol": 54.26}, "shifts": [{"from": "free H2Se's Se bonded to 2 H", "eV": {"r²SCAN": -3.2, "RPBE": -3.3, "PBEsol": -3.03}, "initial-state_part_in_r²SCAN_eV": 0.89, "final-state_part_in_r²SCAN_eV": -4.09}], "in_r²SCAN": {"bader_charge_without_and_with_the_hole_e": [-0.73, -0.55], "species'_gain_of_bader_electrons_with_the_hole": 0.82, "correction_for_the_hole's_images_already_included_eV": 0.0}}, {"line": "W 4f7/2", "atom": "W2", "which_is": "surface W bonded to H and 10 W, and to Se of the species", "atoms_like_it_with_itself": 1, "bond_lengths_ang": {"H": [2.03], "W": "2.73 to 3.19", "species Se": [2.85]}, "height_over_the_clean_face's_outermost_heavy_atom_ang": 0.1, "binding_energy_eV": {"r²SCAN": 31.41, "RPBE": 31.39, "PBEsol": 31.39}, "shifts": [{"from": "the substrate's own line", "eV": {"r²SCAN": 0.02, "RPBE": 0.0, "PBEsol": 0.0}, "initial-state_part_in_r²SCAN_eV": 0.21, "final-state_part_in_r²SCAN_eV": -0.19}], "in_r²SCAN": {"bader_charge_without_and_with_the_hole_e": [0.25, -0.32], "correction_for_the_hole's_images_already_included_eV": 0.0}}, {"line": "W 4f7/2", "atom": "W3", "which_is": "surface W bonded to 2 H and 10 W", "atoms_like_it_with_itself": 1, "bond_lengths_ang": {"H": [2.03, 2.07], "W": "2.69 to 3.19"}, "height_over_the_clean_face's_outermost_heavy_atom_ang": 0.0, "binding_energy_eV": {"r²SCAN": 31.28, "RPBE": 31.26, "PBEsol": 31.27}, "shifts": [{"from": "the substrate's own line", "eV": {"r²SCAN": -0.12, "RPBE": -0.13, "PBEsol": -0.12}, "initial-state_part_in_r²SCAN_eV": 0.07, "final-state_part_in_r²SCAN_eV": -0.19}], "in_r²SCAN": {"bader_charge_without_and_with_the_hole_e": [0.23, -0.35], "correction_for_the_hole's_images_already_included_eV": 0.0}}, {"line": "W 4f7/2", "atom": "W4", "which_is": "surface W bonded to 10 W, and to Se of the species", "atoms_like_it_with_itself": 3, "bond_lengths_ang": {"W": "2.68 to 3.34", "species Se": [2.53]}, "height_over_the_clean_face's_outermost_heavy_atom_ang": 0.0, "binding_energy_eV": {"r²SCAN": 31.25, "RPBE": 31.23, "PBEsol": 31.24}, "shifts": [{"from": "the substrate's own line", "eV": {"r²SCAN": -0.14, "RPBE": -0.16, "PBEsol": -0.15}, "initial-state_part_in_r²SCAN_eV": 0.0, "final-state_part_in_r²SCAN_eV": -0.14}], "in_r²SCAN": {"bader_charge_without_and_with_the_hole_e": [0.11, -0.48], "range_of_the_like_atoms'_initial-state_shifts_from_this_one_eV": [-0.01, 0.1], "correction_for_the_hole's_images_already_included_eV": 0.0}}, {"line": "W 4f7/2", "atom": "W5", "which_is": "surface W bonded to H and 10 W", "atoms_like_it_with_itself": 3, "bond_lengths_ang": {"H": [1.91], "W": "2.68 to 3.16"}, "height_over_the_clean_face's_outermost_heavy_atom_ang": 0.0, "binding_energy_eV": {"r²SCAN": 31.2, "RPBE": 31.2, "PBEsol": 31.21}, "shifts": [{"from": "the substrate's own line", "eV": {"r²SCAN": -0.19, "RPBE": -0.19, "PBEsol": -0.18}, "initial-state_part_in_r²SCAN_eV": -0.04, "final-state_part_in_r²SCAN_eV": -0.15}], "in_r²SCAN": {"bader_charge_without_and_with_the_hole_e": [0.14, -0.45], "range_of_the_like_atoms'_initial-state_shifts_from_this_one_eV": [-0.02, 0.05], "correction_for_the_hole's_images_already_included_eV": 0.0}}], "agreement_of_the_functionals": {"shifts_whose_sign_they_agree_on": 4, "shifts_whose_sign_they_disagree_on": 0, "other_shifts_within_0.1_eV_of_zero_in_one_or_more": 1, "their_mean_span": "0.06 eV, or 9% of the shifts' mean size"}, "clean_face's_top_atoms'_binding_energies_in_r²SCAN_eV": ["W bonded to 10 W, 0.0 Å deep: 31.16", "W bonded to 14 W, 2.2 Å deep: 31.40"], "structure": {"about": "In Å, with z along the outward normal. The atoms with lines are numbered, and the rest of the species and the slab's nearest atoms follow.", "cell_ang": [[10.951, 0.0, 0.0], [-3.65, 10.325, 0.0], [0.0, 0.0, 19.0]], "atoms": ["Se1 0.00 0.00 0.00", "W2 1.80 -1.25 -1.82", "W3 -0.05 -3.85 -1.88", "W4 0.95 1.38 -1.89", "W5 -0.93 6.48 -1.90", "H -2.20 7.37 -0.78", "H -0.35 -5.55 -0.80", "W -1.01 -1.33 -1.89", "W -0.03 7.77 -4.06", "W 1.82 2.62 -4.10", "W -1.84 5.18 -4.07", "W -0.93 -5.15 -4.06", "W 0.89 -2.55 -4.05", "W 3.65 1.33 -1.92", "W -0.01 3.91 -1.91", "W -0.01 0.02 -4.06", "W 2.72 0.03 -4.06", "W 4.53 -1.26 -1.91", "W 1.80 6.48 -1.90", "W -2.78 -3.83 -1.92", "W -1.84 1.32 -1.83", "W 0.94 -6.46 -1.90", "W 2.73 3.90 -1.91", "W -0.92 2.60 -4.06", "W 0.90 5.19 -4.07", "W -1.86 -2.58 -4.09", "W -1.84 -6.42 -1.89"]}, "run_times": ["the ground state of a slab in VASP, in PBEsol and then RPBE and then r²SCAN (67 atoms): 4,442 s on 16 vCPUs (AMD EPYC).", "a core hole of a slab in VASP, in PBEsol and then RPBE and then r²SCAN, 5 runs (67 atoms): 3,884 to 8,111 s each on 16 vCPUs (AMD EPYC, Intel Xeon)."]}